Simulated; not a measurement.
{"formula": "PtCu4Au3", "space_group": "I4/mmm", "property": "Bader charges", "method": {"name": "r²SCAN, with Bader's analysis of the density", "program": "our DFT code", "known_error": "In our tests on over 100 crystals, our DFT code's and VASP's mean charges of an element differed by 0.01 e in the median, and by about 0.3 e at most, in perchlorates, where our DFT code's match a calculation with all the electrons."}, "notes": ["A Bader charge is not an oxidation state: in a salt it's usually smaller, and in an alloy it also counts how the atoms share the space.", "Our own script averages the atoms' charges, and gives any maximum of the density on a bond between two like atoms of a non-metal or metalloid to those atoms.", "Electrons between the atoms, as in an electride, count as an atom's unless the density has a maximum there.", "The values leave out spin–orbit coupling."], "values": {"mean_charges_e": {"Pt": -0.48, "Cu": 0.37, "Au": -0.33}, "mean_basin_volumes_Å3": {"Pt": 17.8, "Cu": 10.7, "Au": 17.7}}, "structure": {"cell": {"a": 3.993, "c": 14.257}, "sites": [["Pt", "2a", 0, 0, 0], ["Cu", "8g", 0, 0.5, 0.1226], ["Au", "2b", 0, 0, 0.5], ["Au", "4e", 0, 0, 0.2487]], "relaxed_in": "r²SCAN", "starting_structure": "a calculated one from the Alexandria database"}, "ground_state": {"method": "r²SCAN", "program": "our DFT code", "energy_above_hull_meV_per_atom": 0, "magnetic_order": "none"}, "run_times": {"this_property": ["Our DFT code, r²SCAN single point with Bader charges (8 atoms, 800 k-points): 25 s on 4 vCPUs (AMD EPYC)."]}}